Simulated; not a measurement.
{"material": "amorphous Al₂O₃ on InGaSb₂", "family": "amorphous insulators on silicon, germanium and other cubic channels", "design": {"channel": "InGaSb2", "host": "Al", "guest": "Al", "share": 0.2, "nitrogen": 0}, "what": "band alignment of amorphous Al₂O₃ and InGaSb₂(001), as the mean of 10 stacks", "method": "A stack is periodic, with two abrupt interfaces on InGaSb₂(001), and has no native oxide, interlayer or hydrogen. No fixed charge is added. Both of the channel's faces end in Ga and In. The insulator has just enough extra anions to take the electrons of the faces' cut bonds. The channel is an unstrained, ordered cell of eight atoms, and not a random alloy. The insulator was melted and quenched between the faces by the learned potential PET-MAD, with every mass set to 25 u, under restraints that keep the channel whole, its back bonds free of anions, the anions apart and the film unpolarised. Then r²SCAN relaxed it for up to about eight steps at one k-point, with the channel's inner planes held, and lined up the two sides by the potentials at their atoms. The insulator's edges are medians over 6 cells of the glass alone, which PET-MAD quenched and r²SCAN relaxed. They are from PBE0 with 1/ε∞ of exact exchange, in one snapshot of PET-MAD's zero-point and 300 K vibrations. The channel's edges are HSE06's at r²SCAN's lattice, with the valence edge raised as spin–orbit coupling raises r²SCAN's. The code is our DFT code, but for the channel's lattice and spin–orbit shift and the glass's ε∞, which are VASP's. VASP is version 6.6.1, in our patched build r9 for the channel, and our patched build r10 for the permittivity. Stacks and cells of the glass are tested by their structures, with limits of our own, and those that fail are left out of the means. A stack fails if no chain of bonds leads through its insulator, if it holds a molecule of N₂, or if it partly crystallised. A cell of the glass fails for either of the last two reasons, and also counts as partly crystallised if neighbouring cations' bond-order vectors q₆ overlap by over 0.5 on average. One with a bond between two anions is also run in r²SCAN on 2×2×2 k-points, and fails unless it has a gap of at least 0.5 eV there. Any that fail several tests are counted under only one. The method's own check against measurements was made without these tests. PET-MAD gives forces in two ways, as the gradient of its energy and by a quicker direct prediction, which needn't agree with it. The glass alone was quenched with the gradient. The stacks, and the glasses in the method's own check against measurements, were quenched with the direct forces. On average, the middles of the stacks' films are 91% as dense as the glass. The optical permittivity is from r²SCAN in VASP.", "check_against_measurements": {"summary": "This method failed its check, against internal photoemission from one group on 12 channels and photoemission from seven groups on silicon. Between channels, a change in the insulator's conduction edge over the channel's valence edge was 0.68 eV off (root mean square), where 0.5 was allowed and predicting no change gives 0.70. A change of insulator was 0.69 eV off for electrons, against 0.64, and 0.87 for holes, against 0.92. Without silica, both were about twice as far off as predicting no change. Against internal photoemission, the conduction edges of insulators other than silica lay 0.5 eV too low on silicon, on average, and 0.5 eV too high on germanium. Barriers for holes were 0.7 eV too high on average, and Al₂O₃'s and HfO₂'s on silicon 0.9 to 2.3 eV too high. Nine of the alloy channels weren't compared, SiGe among them. The channel's gap, which the barrier for electrons subtracts, is unchecked, as are the density, the permittivity and the bonds.", "properties": {}}, "caveats": ["The potential feels no long-range field, and it sets where the ions near the interface end up, and so the interface's dipole. Melting eight pairs again in r²SCAN moved their mean barriers by up to 0.7 eV, and the standard errors leave that out.", "A stack has a gap if r²SCAN gives it over 0.3 eV at its one k-point. The others are averaged in, and the mean is unsound if they are the majority.", "By our own rule, a cell is partly crystallised if its cations' strongest Bragg peak is over half a perfect crystal's. Glassy ones have 0.15 to 0.4 of it, and some lie between.", "The hybrid's gaps of these glasses can miss those of real films by about 2 eV either way. Silica's is 9.9 eV against a measured 8.9 (Afanas'ev and Stesmans, 2000)."], "caution": "Some of these results are doubtful; see the notes after them.", "percent_of_stacks_with_a_gap": 90.0, "channel_gap_ev": 0.12, "values": {"electron_barrier_ev": 2.925, "hole_barrier_ev": 3.972, "insulator_gap_ev": 7.017, "density_g_cm3": 3.015, "optical_permittivity": 2.713}, "standard_errors_of_sampling": {"electron_barrier_ev": 0.084, "hole_barrier_ev": 0.115, "insulator_gap_ev": 0.082, "density_g_cm3": 0.067, "optical_permittivity": 0.039}, "standard_deviation_between_stacks_ev": 0.264, "with_the_glass_edges_from": {"r2scan": {"electron_barrier_ev": 2.131, "hole_barrier_ev": 2.072}, "hse06": {"electron_barrier_ev": 2.342, "hole_barrier_ev": 2.929}, "dielectric_dependent_pbe0_at_rest": {"electron_barrier_ev": 3.072, "hole_barrier_ev": 4.162}}, "tests_of_the_structures": {"stacks": {"calculated": 10, "passed": 10}, "cells_of_the_glass": {"calculated": 6, "passed": 6}}, "definitions": "The barrier for holes is the channel's valence edge less the insulator's, and that for electrons is the insulator's conduction edge less the channel's. By our own rule, the glass's valence edge passes over one filled level for every 20 anions, which in oxides usually puts it 0.2 to 0.7 eV under the highest, and with nitrogen can put it further. Its conduction edge passes over up to as many empty levels that are spread over fewer than ten atoms.", "notes_on_the_results": {"caveats": ["The channel has next to no gap in this calculation, and any that the real one has would lower the barrier for electrons."]}, "run_times": ["r²SCAN and HSE06 on the channel's crystal in our DFT code (8 atoms): 296 s on 16 vCPUs (Intel Xeon).", "melt and quench of the insulator on the channel with PET-MAD, 10 runs (300 atoms): 671 to 3,000 s each on 16 vCPUs (AMD EPYC, Intel Xeon).", "r²SCAN relaxation of the stack in our DFT code, 10 runs (300 atoms): 267 to 737 s each on 16 vCPUs (AMD EPYC, Intel Xeon).", "melt, quench and vibrations of the glass with PET-MAD, on its energy's gradient, 6 runs (125 atoms): 4,815 to 4,886 s each on 4 vCPUs (AMD EPYC).", "r²SCAN relaxation of the glass in our DFT code, 6 runs (125 atoms): 53 to 286 s each on 16 vCPUs (AMD EPYC).", "levels of the glass in our DFT code, once with HSE06 and twice with dielectric-dependent PBE0, 6 runs (125 atoms): 140 to 307 s each on 16 vCPUs (AMD EPYC, Intel Xeon)."]}